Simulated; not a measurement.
{"formula": "Ti2CN", "space_group": "P4/mmm", "property": "core-level shift in X-ray photoemission", "of": {"line": "C 1s", "reference": "graphite, in space group 194"}, "method": {"name": "r²SCAN without spin–orbit coupling, with a core electron lifted to the Fermi level on one atom in a supercell of 64 atoms, and the valence electrons relaxed (ΔSCF). Our own script subtracts the reference crystal's result", "program": "VASP 6.6.1", "known_error": "In our tests on 43 lines of metals it missed the measured shifts by 0.3 eV on average, and Pd's and Pt's in intermetallics were about 0.6 too high."}, "notes": ["A positive shift is a higher binding energy than the reference's. The initial-state part is from the level's depth in the ground state, and the screening part is positive where the hole is screened less well than in the reference. Satellites, vibrations and surfaces are left out.", "The level's depth is from the crystal's own cell, and the screening part from two runs of the supercell with the same settings, with the hole and without. There the hole's atom is a species of its own, and the others may have softer PAW files.", "The reference was calculated at its measured structure."], "caution": "The crystal's structure or ground state is in some doubt; see the notes after the results.", "structure": {"cell": {"a": 3.025, "c": 4.275}, "sites": [["Ti", "1a", 0, 0, 0], ["Ti", "1d", 0.5, 0.5, 0.5], ["C", "1b", 0, 0, 0.5], ["N", "1c", 0.5, 0.5, 0]], "relaxed_in": "r²SCAN", "starting_structure": "an ordered model of a disordered alloy, made by putting other elements into a structure from the Materials Project or the Crystallography Open Database and relaxing it with the learned potential PET-OMat"}, "values": {"binding_energy_from_the_fermi_level_eV": 281.88, "binding_energy_shift_eV": -2.52, "initial_state_part_eV": -1.16, "screening_part_eV": -1.36, "counted_from": "the Fermi level", "reference_counted_from": "the Fermi level"}, "ground_state": {"method": "r²SCAN", "program": "our DFT code", "energy_above_hull_meV_per_atom": 6, "magnetic_order": "none"}, "notes_on_the_results": {"notes": ["The remaining notes are on the crystal's structure and ground state.", "The crystal lies 6 meV per atom above another structure of this formula, one from our own calculations in space group I4_1/amd."]}, "run_times": {"this_property": ["VASP, r²SCAN ground state with its core levels, 2 runs (4 atoms): 23 s (7,290 k-points) and 46 s (5,324 k-points) on 16 vCPUs (AMD EPYC).", "VASP, r²SCAN ΔSCF core-level binding energy from a ground state and a core-hole run, 2 runs: 6.3 min (96 atoms, 48 k-points) and 10 min (64 atoms, 36 k-points) on 16 vCPUs (AMD EPYC).", "Together these used 4.8 vCPU-hours.", "Its runs, timed or not, include those on its reference."]}}